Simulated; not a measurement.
{"property": "cleavage", "host": "AuAl2", "host_structure": "fluorite-type", "plane": "(1 0 0)", "series": ["The cleavage of fluorite-type AuAl2", "The cleavage of fluorite-type crystals on (1 0 0)"], "definition": "The work of separation is the energy to part the crystal at a cut, per unit area, and so is the sum of the two new faces' energies. The rigid one moves the two sides apart with no atom relaxed, and the traction is its slope with the opening. The cut is the one with the lowest relaxed work that was found in the plane's own cell, and the lowest work also counts any wider cell that was searched. Griffith's toughness is the stress intensity at which a sharp mode-I crack on this plane releases the lowest work, by anisotropic elasticity in plane strain. It is given as a range over the directions of the crack's front. It leaves out lattice trapping and plastic flow, so a ductile metal's real toughness is far higher. The z axis is the plane's normal, so a slab's upper face is (1 0 0).", "method": "r²SCAN in VASP 6.6.1 (a patched build), on 18 atoms that are 18.0 Å thick, in a cell of 4.25 × 4.25 Å, with about 12.5 Å of vacuum once they're apart. The learned potential PET-MAD ranked 2 cuts of the plane's own cell, and searched the lowest for other forms, in 92 relaxations from shakes and bursts of heat. It searched 2 doubled cells likewise, for reconstructions and stepped cuts, in 712 more. r²SCAN then relaxed the starts that are listed, and every value and structure here is DFT's. No atom was added or removed, and a reconstruction of a longer period would be missed. Proposed forms in which a layer peels off were left out, since in a metastable crystal they begin another phase. So were clean faces on which the search's heat or hard shakes had put an atom on another element's site, or sunk one metal below another, which takes diffusion. The slab's middle, with 6 of its atoms, was held as in the crystal. The rest was relaxed on 49 k-points, and the energy is on 121 k-points, with Methfessel–Paxton smearing of 0.2 eV and, where its faces differ, a dipole correction. A relaxation had that only if the slab has a gap and its two vacuum levels differ by over 1 eV. The closed cell has the same points in the plane, and its cut was opened by lengthening its third vector, with fewer points along that as it opens, which can move the curve's tail by up to 3% of the work. All values are from plane waves to 600 eV and the PAW datasets Au_sv_GW and Al. Stresses were corrected for the basis's Pulay stress. The clean cells were run without spin. PBEsol, RPBE and r²SCAN+rVV10 repeated the key energies, and the traction at r²SCAN's peak, as single points on its structures, strained to their own lattices, but for r²SCAN+rVV10, which is on r²SCAN's. The other functionals had the starting moments of r²SCAN's magnetic states, and tried no others. Bader's charges are from critic2. Neighbours are listed out to 3.17 Å, or to 1.22 times the nearest one's distance if that is more, and gaps are those on the k-mesh. There is no spin–orbit coupling, zero-point motion or temperature.", "known_errors": "The main method missed its check against published measurements, most of them taken from abstracts or at second hand: Griffith's toughness was off by 64% (1.3 MPa√m) at the median of 12 measured planes of metallic crystals, and too low in 9, as plastic flow adds to the real one, and the order was right in 60% of the pairs whose measurements differ by over 30%. The plane of lowest toughness was one that is seen to cleave most readily in 36 of 47 crystals. In a sample of planes, a finer k-mesh or a thicker slab moved the work by under 1%, but by 3% where a face reconstructs deeply. Single points in a second code, our DFT code, on the same structures gave most works within 2%, and all within about 4%. With dispersion a slab still attracts its images: twice the vacuum raised such functionals' works by up to 0.013 J/m², which is 3% of a layered crystal's. A harder search of the wider cells was then added wherever a wider form competes, except in metallic elements, but such a plane may have a still lower one. The traction is that of the cut of the lowest rigid work, and on the learned potential another cut's peak is over 10% lower in 4% of planes.", "rigid_work_of_separation_J_per_m2": {"r2SCAN": 3.45, "PBEsol": 3.45, "RPBE": 2.63, "r2SCAN+rVV10": 3.82}, "relaxed_work_of_separation_J_per_m2": {"r2SCAN": 3.35, "PBEsol": 3.36, "RPBE": 2.57, "r2SCAN+rVV10": 3.72}, "relaxed_work_of_separation_in_a_wider_cell_J_per_m2": {"r2SCAN": 3.13, "PBEsol": 3.15, "RPBE": 2.36, "r2SCAN+rVV10": 3.51}, "agreement_on_the_lowest_work": "The methods span 1.15 J/m², or 38% of their mean size.", "peak_traction_GPa": {"r2SCAN": 20.4, "PBEsol": 20.2, "RPBE": 16.8, "r2SCAN+rVV10": 21.1}, "agreement_on_the_traction": "The methods span 4.3 GPa, or 22% of their mean size.", "opening_at_the_peak_r2SCAN_ang": 0.7, "Griffith_toughness_r2SCAN_MPa_sqrt_m": [0.61, 0.63], "stiffness_along_the_normal_r2SCAN_GPa": 156, "cut": {"bonds_broken_in_the_cell": "4 Au–Al of 2.60 Å, 2 Al–Al of 3.00 Å", "outermost_atoms": "2 Al on the upper face and 1 Au on the lower", "gap_between_its_atomic_planes_ang": 1.5, "bonds_broken_per_nm2": 33.3, "rigid_work_per_broken_bond_r2SCAN_eV": 0.65}, "perfect_crystal_r2SCAN": {"space_group": "Fm-3m (225)", "conventional_cell_to_which_the_indices_refer": {"a_ang": 6.006}, "atoms": [{"element": "Au", "neighbours_ang": "8 Al at 2.600", "bader_charge_e": -3.64}, {"element": "Al", "neighbours_ang": "4 Au at 2.600, 6 Al at 3.003", "bader_charge_e": 1.82}]}, "rigid_opening_r2SCAN": {"columns": ["opening_ang", "energy_J_per_m2", "traction_GPa"], "rows": ["0 | 0.0 | 0.02", "0.15 | 0.068 | 8.45", "0.3 | 0.202 | 14.6", "0.45 | 0.451 | 18.2", "0.6 | 0.741 | 20.0", "0.7 | 0.945 | 20.4", "0.8 | 1.148 | 20.1", "1.05 | 1.63 | 18.4", "1.4 | 2.216 | 15.0", "1.9 | 2.809 | 8.64", "2.6 | 3.208 | 3.46", "3.6 | 3.396 | 0.87", "apart | 3.449 | –"]}, "starts_on_the_coarser_mesh_r2SCAN": [{"start": "the rigid cut", "work_J_per_m2": 3.35, "ended": "as the one given"}, {"start": "the rigid cut", "cut": {"bonds_broken_in_the_cell": "4 Au–Al of 2.60 Å, 6 Al–Al of 3.00 Å", "outermost_atoms": "1 Al on both faces", "shape": "it shares one atomic plane's atoms between the sides"}, "work_J_per_m2": 3.8}, {"start": "the potential's lowest", "cut": {"bonds_broken_in_the_cell": "4 Au–Al of 2.60 Å, 6 Al–Al of 3.00 Å", "outermost_atoms": "1 Al on both faces", "shape": "it shares one atomic plane's atoms between the sides"}, "work_J_per_m2": 3.57}, {"start": "a shake of the best", "work_J_per_m2": 3.35}, {"start": "the potential's lowest", "cells": 2, "cut": "another, which is stepped", "work_J_per_m2": 3.16}, {"start": "the potential's lowest", "cells": 2, "cut": "another, which is stepped", "work_J_per_m2": 3.13, "ended": "as the one given"}], "relaxed_slab_r2SCAN": {"work_function_eV": 4.33, "outermost_atoms_of_the_upper_face": [{"element": "Al", "depth_ang": 0.0, "moved_outwards_ang": -0.02, "moved_sideways_ang": 0.0, "neighbours_ang": "2 Au at 2.575, 1 Al at 2.965, 4 Al at 3.003", "bader_charge_e": 0.95}, {"element": "Au", "depth_ang": 1.46, "moved_outwards_ang": 0.02, "moved_sideways_ang": 0.0, "neighbours_ang": "4 Al at 2.575, 4 Al at 2.604", "bader_charge_e": -3.7}], "outermost_atoms_of_the_lower_face": [{"element": "Au", "depth_ang": 0.0, "moved_outwards_ang": -0.2, "moved_sideways_ang": 0.0, "neighbours_ang": "4 Al at 2.494", "bader_charge_e": -1.84}, {"element": "Al", "depth_ang": 1.31, "moved_outwards_ang": -0.01, "moved_sideways_ang": 0.0, "neighbours_ang": "2 Au at 2.494, 2 Au at 2.599, 1 Al at 2.988, 4 Al at 3.003", "bader_charge_e": 1.81}], "structure": {"cell_ang": [[4.247, 0.0, 0.0], [0.0, 4.247, 0.0], [0.0, 0.0, 29.0]], "atoms_ang": ["Au 2.123 2.123 6.455", "Al 0.000 2.123 7.763", "Al -6.370 0.000 7.763", "Au 4.247 4.247 9.261", "Al 2.123 4.247 10.751", "Al -4.247 2.123 10.751", "Au 6.370 6.370 12.256", "Al 4.247 6.370 13.757", "Al -2.123 4.247 13.757", "Au 8.493 8.493 15.258", "Al 6.370 8.493 16.760", "Al 0.000 6.370 16.760", "Au 10.616 10.616 18.282", "Al 8.493 10.616 19.782", "Al 2.123 8.493 19.782", "Au 12.740 12.740 21.289", "Al 10.616 12.740 22.746", "Al 4.247 10.616 22.746"]}}, "slab_in_the_wider_cell_r2SCAN": {"cell": "4.25 × 8.49 Å", "sort": "a stepped cut, which shares the atoms otherwise between the sides", "work_function_eV": 4.48, "outermost_atoms_of_either_face": [{"element": "Au", "depth_ang": 0.0, "neighbours_ang": "2 Al at 2.457, 2 Al at 2.595", "bader_charge_e": -1.8}, {"element": "Al", "depth_ang": 1.09, "neighbours_ang": "1 Au at 2.595, 2 Au at 2.647, 2 Al at 2.846, 1 Al at 3.050", "bader_charge_e": 1.26}, {"element": "Al", "depth_ang": 1.19, "neighbours_ang": "2 Au at 2.561, 4 Al at 2.846, 1 Al at 2.993", "bader_charge_e": 0.9}, {"element": "Al", "depth_ang": 1.24, "neighbours_ang": "2 Au at 2.457, 2 Au at 2.576, 1 Al at 2.888", "bader_charge_e": 1.84}], "structure": {"cell_ang": [[4.247, 0.0, 0.0], [0.0, 8.493, 0.0], [0.0, 0.0, 30.5]], "atoms_ang": ["Au -2.123 2.125 6.573", "Au -4.246 8.470 9.232", "Al -4.246 2.125 7.810", "Al -6.370 -0.229 7.665", "Al -4.246 6.371 7.764", "Al -6.370 4.479 7.665", "Au -4.246 4.273 9.232", "Au -6.370 10.618 12.203", "Al -6.370 4.261 10.707", "Al -8.493 2.125 10.698", "Al -6.370 8.481 10.707", "Al -8.493 6.371 10.758", "Au -6.370 6.371 12.243", "Au -8.493 12.741 15.258", "Al -8.493 6.371 13.757", "Al -10.616 4.248 13.757", "Al -8.493 10.618 13.757", "Al -10.616 8.495 13.757", "Au -8.493 8.495 15.258", "Au -10.616 14.864 18.273", "Al -10.616 8.495 16.760", "Al -12.740 6.371 16.760", "Al -10.616 12.741 16.760", "Al -12.740 10.618 16.760", "Au -10.616 10.618 18.313", "Au -12.740 16.963 21.284", "Al -12.740 10.618 19.818", "Al -14.863 8.481 19.809", "Al -12.740 14.864 19.759", "Al -14.863 12.754 19.809", "Au -12.740 12.766 21.284", "Au -14.863 19.111 23.943", "Al -14.863 12.972 22.852", "Al -16.986 10.618 22.707", "Al -14.863 16.757 22.852", "Al -16.986 14.864 22.752"]}}, "run_times": ["r²SCAN relaxation of the crystal, in VASP (3 atoms): 247 s on 16 vCPUs (AMD EPYC).", "a search of cuts and their faces on the learned potential PET-MAD (18 atoms): 263 s on 16 vCPUs (AMD EPYC).", "r²SCAN relaxation of a slab, in VASP, 3 runs (18 atoms): 810 to 1,034 s each on 16 vCPUs (AMD EPYC).", "r²SCAN relaxation of a slab, from a shake, in VASP (18 atoms): 1,557 s on 16 vCPUs (AMD EPYC).", "r²SCAN single point of a slab, in VASP, 4 runs (18 atoms): 219 to 788 s each on 16 vCPUs (AMD EPYC, Intel Xeon).", "r²SCAN single point of the closed cell, in VASP (18 atoms): 324 s on 16 vCPUs (Intel Xeon).", "r²SCAN single point of a partly opened cut, in VASP, 11 runs (18 atoms): 281 to 559 s each on 16 vCPUs (AMD EPYC, Intel Xeon).", "PBEsol relaxation of the crystal, in VASP (3 atoms): 29 s on 16 vCPUs (AMD EPYC).", "PBEsol single point of the closed cell, in VASP (18 atoms): 177 s on 16 vCPUs (Intel Xeon).", "PBEsol single point of a slab, in VASP, 2 runs (18 atoms): 215 to 329 s each on 16 vCPUs (AMD EPYC).", "PBEsol single point of a partly opened cut, in VASP (18 atoms): 214 s on 16 vCPUs (AMD EPYC).", "RPBE relaxation of the crystal, in VASP (3 atoms): 33 s on 16 vCPUs (AMD EPYC).", "RPBE single point of the closed cell, in VASP (18 atoms): 115 s on 16 vCPUs (AMD EPYC).", "RPBE single point of a slab, in VASP, 2 runs (18 atoms): 197 to 210 s each on 16 vCPUs (AMD EPYC).", "RPBE single point of a partly opened cut, in VASP (18 atoms): 267 s on 16 vCPUs (AMD EPYC).", "r²SCAN+rVV10 single point of the closed cell, in VASP (18 atoms): 221 s on 16 vCPUs (AMD EPYC).", "r²SCAN+rVV10 single point of a slab, in VASP, 2 runs (18 atoms): 765 to 962 s each on 16 vCPUs (Intel Xeon).", "r²SCAN+rVV10 single point of a partly opened cut, in VASP (18 atoms): 476 s on 16 vCPUs (AMD EPYC).", "a search of faces in a wider cell on the learned potential PET-MAD, 4 runs (36 atoms): 538 to 756 s each on 16 vCPUs (AMD EPYC).", "r²SCAN relaxation of a slab, in VASP, 4 runs (36 atoms): 876 to 1,270 s each on 32 vCPUs (AMD EPYC, Intel Xeon).", "r²SCAN single point of a slab, in VASP, 2 runs (36 atoms): 1,537 to 1,655 s each on 32 vCPUs (AMD EPYC).", "PBEsol single point of a slab, in VASP, 2 runs (36 atoms): 1,141 to 1,204 s each on 32 vCPUs (AMD EPYC, Intel Xeon).", "RPBE single point of a slab, in VASP, 2 runs (36 atoms): 888 to 1,240 s each on 32 vCPUs (Intel Xeon).", "r²SCAN+rVV10 single point of a slab, in VASP, 2 runs (36 atoms): 1,417 to 2,799 s each on 32 vCPUs (AMD EPYC, Intel Xeon).", "r²SCAN phonons and stiffness of the unstrained crystal, in VASP (24 atoms): 1,715 s on 32 vCPUs (AMD EPYC)."]}